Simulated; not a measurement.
{"formula": "CaF2", "space_group": "Fm-3m", "property": "point defect", "of": {"defect": "interstitial Ca"}, "method": {"name": "DD-RSH-CAM supercell at one k-point, with the atoms relaxed from where r²SCAN left them after a search in PBEsol, and corrected for its size, with r²SCAN's changes of energy in a larger supercell of 117 atoms", "program": "VASP 6.6.1, with our DFT code for the band gap and the permittivities, and pydefect 0.10.1 for the correction", "known_error": "This sort of defect wasn't checked systematically, but donors' levels deeper than 0.1 eV were 0.4 eV from measured ones on average, and anion vacancies' 0.2 eV; those tests had no larger supercell and no relaxation in the hybrid."}, "notes": ["Charges from +2 to −2 were calculated, in a supercell of 60 atoms whose images lie 10.2 Å apart. There, at one mean-value k-point, away from Γ, VASP relaxed seven defect structures with PBEsol, and then, with r²SCAN, the best at each charge that the defect held. A relaxation stops, often at its first step in the second functional, once it is predicted to gain under 4 meV more in the first or 8 meV in the second, and that gain is counted. One that runs out of steps may have up to 50 meV left. The size correction (after Kumagai and Oba) uses a static permittivity of 7.2.", "VASP then relaxed the perfect cell and three of the defect's structures in DD-RSH-CAM, on the same lattice. The perfect cell's atoms moved by up to 0.01 Å, which gained 0.00 eV, and the defect's structures were given the same moves beforehand. The valence-band top is the perfect cell's highest level, moved by r²SCAN's step from its k-point to the true top, and the gap of 13.3 eV is DD-RSH-CAM's by our DFT code. DD-RSH-CAM's share of exact exchange falls from 100% at short range to 46% at long range, which is the inverse of the crystal's electronic permittivity, and is half way between at 0.3 Å.", "Each charge's spin was chosen in PBEsol, at a k-point that splits degenerate levels, so a higher one may be the true one. Only the nearest neighbours are listed, so longer bonds may be left out.", "In our tests on seven alkali halides, DD-RSH-CAM's gap was within 0.45 eV of the measured one in five, and 0.8 and 1.3 eV too wide in the two fluorides. So this gap may be too wide, and levels may lie nearer one edge or both than is given.", "The remaining notes are on the crystal's structure and ground state.", "The gap of a halide in r²SCAN is typically 25 to 35% too narrow, by our tests."], "caution": "The crystal's structure or ground state is in some doubt; see the notes after the results.", "structure": {"cell": {"a": 5.44}, "sites": [["Ca", "4a", 0, 0, 0], ["F", "8c", 0.25, 0.25, 0.25]], "relaxed_in": "r²SCAN", "starting_structure": "a measured one from the Crystallography Open Database"}, "values": {"host_band_gap_eV": 13.34, "stable_charges": [2, 1, 0], "transition_levels": [{"charges": "+2/+1", "above_valence_band_eV": 11.75, "below_conduction_band_eV": 1.59}, {"charges": "+1/0", "above_valence_band_eV": 12.91, "below_conduction_band_eV": 0.43}], "capture_of_a_carrier": {"charge_before": 1, "captures": "hole", "zero_phonon_line_eV": 11.75, "relaxation_energy_eV": 1.33, "mean_phonon_energy_meV": 53, "huang_rhys_factor": 25.4, "classical_barrier_to_nonradiative_capture_eV": 20.32, "emission_peak_if_radiative_eV": 10.41, "emission_width_at_300_K_eV": 0.71}}, "ground_state": {"method": "r²SCAN", "program": "our DFT code", "energy_above_hull_meV_per_atom": 0, "magnetic_order": "none"}, "notes_on_the_results": {"notes": ["With r²SCAN, VASP also relaxed the states that are stable or nearly so in a larger supercell, of 117 atoms whose images lie 12.8 Å apart, and corrected them likewise. That changed their energies by −0.17 eV at +2, −0.11 eV at +1 and −0.06 eV at 0. DD-RSH-CAM wasn't run in that cell, and its energies at those charges are given the same changes.", "As the Fermi level rises through the gap, the defect's charge goes from +2 to +1, then 0. (+2/+1) lies 11.75 eV above the valence-band top and 1.59 eV below the conduction-band bottom. (+1/0) lies 12.91 eV above the valence-band top and 0.43 eV below the conduction-band bottom. No negative state was found to be stable in the gap.", "Counting from the valence-band top, the study from r²SCAN's energies, in HSE06's gap of 9.4 eV, has (+2/+1) at 8.08 eV; (+1/0) at 8.91 eV. That puts (+2/+1) 1.37 eV and (+1/0) 0.54 eV below HSE06's conduction-band bottom.", "At a charge of +2, it has 8 F at 2.26 Å. At a charge of +1, with one unpaired electron and 67% of the atoms' spin on one Ca, it has 8 F at 2.34 Å. At a charge of 0, with two unpaired electrons and 52% of the atoms' spin on one Ca, it has 8 F at 2.38 Å and 6 Ca at 2.87 Å.", "The defect's own relaxation in DD-RSH-CAM gained 0.03 eV at +2, 0.02 eV at +1 and 0.04 eV at 0.", "At a charge of +1 the defect can capture a hole from the valence-band top, which frees 11.75 eV. The atoms then move, by 1.6 amu^½ Å in mass-weighted distance, and give 1.33 eV to phonons, so the emission peaks at 10.41 eV. Of that relaxation, 0.63 eV is the correction for the cell's size, mostly for the ions' polarisation beyond it. The motion and its forces are only those within the cell. By the forces that set off that motion, the phonons' mean energy is 53 meV, and so the Huang–Rhys factor is 25. That makes the band 0.62 eV wide at half its height in the cold, and 0.71 eV at 300 K. The two states' parabolas cross 20.3 eV up, which is the classical barrier to capture without light. Any error in DD-RSH-CAM's gap passes into these energies. Stiff modes rule the phonons' mean energy, so the Huang–Rhys factor is a lower bound. This hybrid's light wasn't checked against measurement.", "The remaining notes are on the crystal's structure and ground state.", "Only estimates put some other structures of this formula higher, so one may still be lower. They rest partly on a stored DFT result in our DFT code's r²SCAN+rVV10, shifted by a fit to the scale of our DFT code's r²SCAN, and partly on a structure that a learned potential relaxed, and DFT didn't."]}, "run_times": {"this_property": ["Our DFT code, r²SCAN DFPT permittivity and Born charges with their ground state (3 atoms, 6×6×6 k-mesh, 6×6×6 k-mesh for the density and further k-points of its own for the field's response): 4 s on 4 vCPUs (Intel Xeon 6975P-C).", "Our DFT code, RPA@r²SCAN dielectric matrix at one q-point with its ground state (3 atoms, 2×2×2 k-mesh, 361 empty bands, 150 eV screening cutoff): 2 s on 4 vCPUs (AMD EPYC).", "Our DFT code, DD-RSH-CAM single point (3 atoms, 5×5×5 k-mesh): 4 s on 16 vCPUs (AMD EPYC).", "Our DFT code, DD-RSH-CAM's screened stand-in single point with band energies (3 atoms, 5×5×5 k-mesh, bands at 3 k-points): 4 s on 16 vCPUs (AMD EPYC).", "Our DFT code, r²SCAN single point (3 atoms, 6×6×6 k-mesh): 3 s on 4 vCPUs (AMD EPYC).", "Our DFT code, HSE06 single point with band energies (3 atoms, 5×5×5 k-mesh, bands at 3 k-points): 5 s on 16 vCPUs (AMD EPYC).", "Our DFT code, r²SCAN single point with band energies (3 atoms, 432 k-points, bands at 4 k-points): 3 s on 4 vCPUs (AMD EPYC).", "Our DFT code, r²SCAN DFPT Γ-point phonons, permittivity and Born charges with their ground state (3 atoms, 6×6×6 k-mesh, 6×6×6 k-mesh for the density and further k-points of its own for the field's response): 6 s on 4 vCPUs (AMD EPYC).", "pydefect, finite-size charge corrections, 14 runs: 2 to 3 s each on 4 vCPUs, summing to 34 s.", "Its runs, timed or not, include those on the perfect crystal, and the semilocal search for the defect's structures."]}}